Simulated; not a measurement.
{"formula": "Ag3TaS4", "space_group": "Pmn2_1", "property": "effective masses", "method": {"name": "r²SCAN without spin–orbit coupling or phonons, as the bare bands' conductivity masses, averaged over each edge's carriers at 300 K", "program": "The DFT code and BoltzTraP2 26.3.1", "known_error": "In our tests against HSE06 with spin–orbit coupling, r²SCAN's mean masses were 8% off for the electrons of 12 semiconductors and 13% off for the holes of nine, which were mostly too light."}, "notes": ["A carrier's mass is the harmonic mean over directions.", "The distance to the next band is the least at one k-point, among the states within 0.1 eV of the edge.", "Spin–orbit coupling on its heavy atoms can change the masses markedly.", "Coordinates of k are in the reciprocal axes of the conventional cell.", "The remaining notes are on the crystal's structure and ground state.", "r²SCAN puts Cu's and Ag's filled d levels too high, so such a compound's gap is typically 0.6 to 1.1 eV too narrow, and can close."], "values": {"electron_mass_mₑ": 1.8, "electron_masses_by_direction_mₑ": {"along c": 1.1, "along b": 1.7, "along a": 5.2}, "electron_density_of_states_mass_mₑ": 4.7, "effective_density_of_conduction_states_at_300_K_per_cm3": 2.6e+20, "conduction_bottom_at": "zone-boundary point k = (0.5, 0.5, 0.5)", "distance_to_the_next_conduction_band_eV": 0.0, "hole_mass_mₑ": 0.97, "hole_masses_by_direction_mₑ": {"along b": 0.76, "along a": 0.98, "along c": 1.3}, "hole_density_of_states_mass_mₑ": 0.95, "effective_density_of_valence_states_at_300_K_per_cm3": 2.3e+19, "valence_top_at": "zone-boundary point k = (0, 0.5, 0)", "distance_to_the_next_valence_band_eV": 0.38}, "structure": {"cell": {"a": 7.914, "b": 6.961, "c": 6.814}, "sites": [["Ag", "2a", 0, 0.1523, 0], ["Ag", "4b", 0.2487, 0.3227, 0.4922], ["Ta", "2a", 0, 0.823, 0.5134], ["S", "2a", 0, 0.1313, 0.6295], ["S", "2a", 0, 0.8251, 0.1794], ["S", "4b", 0.2378, 0.6675, 0.6234]], "relaxed_in": "r²SCAN", "starting_structure": "a calculated one from the Open Quantum Materials Database"}, "ground_state": {"method": "r²SCAN", "program": "dft", "energy_above_hull_meV_per_atom": 5, "magnetic_order": "none"}, "notes_on_the_results": {"notes": ["Two bands meet at the conduction bottom, to within 5 meV.", "The remaining notes are on the crystal's structure and ground state.", "The crystal lies 5 meV per atom above another structure of this formula, one built by analogy with a form of Cu₃TaS₄, in space group P-43m."]}, "run_times": {"this_property": ["r²SCAN single point with band energies, 6 runs (16 atoms, 36 k-points): from 18 s (bands at 36 k-points) to 56 s (bands at 320 k-points) on 16 vCPUs, summing to 3.5 min.", "BoltzTraP2, band interpolation and Boltzmann transport (16 atoms, 6 bands, 562 irreducible k-points): 12 s on 4 vCPUs (Intel Xeon).", "Together these used 57 vCPU-minutes."]}}